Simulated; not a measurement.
{"formula": "TlSn2VBr8", "space_group": "P-1", "property": "effective masses", "method": {"name": "r²SCAN+U+rVV10 without spin–orbit coupling or phonons, as the bare bands' conductivity masses, averaged over each edge's carriers at 300 K", "program": "The DFT code and BoltzTraP2 26.3.1"}, "notes": ["A carrier's mass is the harmonic mean over directions.", "The distance to the next band is the least at one k-point, among the states within 0.1 eV of the edge.", "A density-of-states mass is that of one band with both spins which would hold as many carriers.", "Spin–orbit coupling on its heavy atoms can change the masses markedly.", "The moments are held in their order, which a real crystal may have lost at 300 K. Another order, even of nearly the same energy, can halve or double a heavy mass.", "Values are capped at 50 mₑ. A heavier mass is only rough, and the interpolation's noise can make it far too light.", "These masses can depend strongly on the U, and with the same U two codes differed by a quarter in one of our tests. Real carriers in such a crystal may hop as small polarons, which are left out.", "Coordinates of k are in the reciprocal axes of the conventional cell.", "The remaining notes are on the crystal's structure and ground state.", "In our tests on five chlorides and bromides, the gap in r²SCAN with a U was up to 1.5 eV too narrow.", "r²SCAN+U+rVV10 can choose the wrong magnetic order, or give one to a crystal that really has none."], "caution": "Some of these results are doubtful; see the notes after them.", "structure": {"cell": {"a": 6.843, "b": 6.844, "c": 8.543, "alpha": 89.9, "beta": 71.5, "gamma": 98.01}, "sites": [["Tl", "1a", 0, 0, 0], ["Sn", "2i", 0.3534, 0.4466, 0.2681], ["V", "1b", 0, 0, 0.5], ["Br", "2i", 0.103, 0.7054, 0.6134], ["Br", "2i", 0.2238, 0.2184, 0.6331], ["Br", "2i", 0.2513, 0.5506, -0.0048], ["Br", "2i", 0.3262, 0.0371, 0.2288]], "relaxed_in": "r²SCAN+U+rVV10 (U = 1 eV on V)", "starting_structure": "a calculated one from the Alexandria database"}, "values": {"electron_mass_mₑ": 5.0, "electron_masses_by_direction_mₑ": {"at 2° from b": 1.9, "at 5° from c": 20, "at 5° from the normal to the bc plane": "over 50"}, "electron_density_of_states_mass_mₑ": 3.9, "effective_density_of_conduction_states_at_300_K_per_cm3": 1.9e+20, "conduction_bottom_at": "zone-boundary point k = (0, 0, 0.5)", "distance_to_the_next_conduction_band_of_its_spin_eV": 1.06, "distance_to_the_conduction_bottom_of_the_other_spin_eV": 1.29, "hole_mass_mₑ": 2.3, "hole_masses_by_direction_mₑ": {"at 12° from the normal to the ab plane": 1.1, "at 10° from [110]": 3.2, "at 9° from [1−10]": 8.9}, "hole_density_of_states_mass_mₑ": 3.3, "effective_density_of_valence_states_at_300_K_per_cm3": 1.5e+20, "valence_top_at": "near k = (0, 0.13, 0.35)", "distance_to_the_next_valence_band_of_its_spin_eV": 0.13, "distance_to_the_valence_top_of_the_other_spin_eV": 0.08}, "ground_state": {"method": "r²SCAN+U+rVV10", "program": "dft", "energy_above_hull_meV_per_atom": 54, "magnetic_order": "ferromagnetic", "kind_of_order_is_decided_in_this_method": false}, "notes_on_the_results": {"notes": ["Electrons, whose edge lies at the zone-boundary point k = (0, 0, 0.5): 1.88 mₑ at 2° from b, 19.7 at 5° from c and 63 at 5° from the normal to the bc plane, with a harmonic mean of 5.01. Their density-of-states mass, that of one band with both spins which would hold as many carriers as all their valleys do, is 3.86 mₑ. At the edge's own wavevector, the next band of its spin lies 1.37 eV higher. Among the states within 0.1 eV of the edge, that vertical distance falls to about 1.06 eV. The other spin's edge lies about 1.29 eV higher.", "HSE06 puts the valence top at zone-boundary point k = (0, 0.5, 0.5), so the holes' masses may differ from these.", "The gap of these bands, 1.09 eV, is well under HSE06's, 2.03, but HSE06 can overstate the gaps of such compounds, so either may be the nearer.", "The remaining notes are on the crystal's structure and ground state.", "The crystal's relaxation moved far from the starting structure.", "The magnetic order is undecided, since the lowest states are too close to rank with confidence.", "The gap depends on the order: in r²SCAN+U+rVV10 and on the same k-points, another state, with opposed spins and no net moment, has a gap that is 0.12 eV wider."], "on_the_method": {"known_error": "We have no test on magnets or on bands as narrow as its electrons', whose masses depend strongly on the functional and the U, and whose real carriers often hop as small polarons."}}, "run_times": {"this_property": ["r²SCAN+U+rVV10 single point with band energies, 6 runs (12 atoms, 120 k-points, spin-polarised): from 10 s (bands at 1 k-point) to 44 s (bands at 320 k-points) on 16 vCPUs, summing to 2.5 min.", "BoltzTraP2, band interpolation and Boltzmann transport (12 atoms, 6 bands, 596 irreducible k-points): 6 s on 4 vCPUs (AMD EPYC).", "Together these used 40 vCPU-minutes."]}}